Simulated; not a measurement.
{"material": "amorphous SiO₂/largely crystalline HfO₂ with an oxide layer of 75% Dy and 25% Y", "family": "dipole layers between amorphous silica and largely crystalline hafnia", "design": {"dopant": "Y", "codopant": "Dy", "share": 75}, "added_cations_1e14_per_cm2": {"Dy": 5.44, "Y": 1.81}, "method": "Learned potentials made this structure. NEP89 quenched the two films, and PET-MAD relaxed them, and then, with every mass set to 25 u, melted the middle of the stack at 5000 K, held it at 3200 K for 4.5 ps, cooled it to 1400 K in 9 ps and then to 100 K, and relaxed it. r²SCAN in our DFT code at 500 eV (PAW, Γ point, dipole correction) then relaxed it for up to 12 steps, towards 0.12 eV/Å. Atoms tagged 0 stayed where the potentials put them, and those tagged 2 moved as one body. The undoped stacks' and crystalline oxides' values were calculated beforehand in our DFT code, with the same PAW files. A threshold shift is the vacuum step of a blank, which is the same stack with a layer of HfO₂, less this stack's. The learned potential is poor for open 4f shells, so it melted Y in place of Dy, and only the DFT relaxation tells the two apart. There Dy is trivalent, with its 4f electrons held in the core, so their levels are left out of the gap.", "check_against_measurements": "This method missed its check: for six elements, differences between mean shifts were 0.32 V off, where 0.25 was allowed and predicting no change gives 0.44. That supports a large change's direction, and not its size. The other quantities are unchecked. Measured with Dy alone, in other stacks: about −0.25 V from a 1 nm cap, of which an unknown share reached the interface (Van Elshocht et al., Journal of Vacuum Science and Technology B 27, 209, 2009). Measured with Y alone, in other stacks: −0.14 V for 0.1 nm of its oxide, and −0.22 V for 0.7 nm (Zheng et al., IEEE Transactions on Electron Devices, 2022).", "limits": "There is no silicon channel, gate metal or fixed charge, and the layer was put at the interface by hand. The potentials have no explicit long-range electrostatics. PET-MAD's energies favour large dipoles more than r²SCAN's do, so it probably exaggerates differences between layers. The slab's free faces can set its gap. The melt's height is fixed by an assumed volume for each oxide, which the added thickness mostly repeats.", "note": "This is one small glass. Its step scatters from glass to glass by 0.6 to 1.2 V, depending on the layer, so only the mean of many is a prediction. A state's shares are as our DFT code divides it among the atoms, and another division would give other shares.", "caution": "Some of these results are doubtful; see the notes after them.", "zero_of_the_shifts": "The blank only adds HfO₂ to HfO₂, which should shift nothing, yet its vacuum step lies 0.26 ± 0.05 V from that of the stack with no layer, for an unknown cause. So the zero of these shifts is unsure by about that much, and those from the blank were mostly more negative than the measured ones.", "threshold_shift_of_all_cells_V": {"mean": -0.321, "standard_error": 0.068, "cells": 128, "mean_from_the_stack_with_no_layer": -0.056}, "r2SCAN": {"vacuum_step_hafnia_less_silica_eV": -0.696, "slab_gap_eV": 4.105, "highest_filled_state_shares": {"O": 0.95, "Si": 0.02, "Hf": 0.01, "Dy": 0.02, "Y": 0.0}, "lowest_empty_state_shares": {"O": 0.39, "Si": 0.0, "Hf": 0.61, "Dy": 0.0, "Y": 0.0}, "threshold_shift_V": -0.57, "largest_force_left_eV_per_angstrom": 0.101, "dopants": {"Dy": {"effective_coordination_number": 5.21, "oxygen_bond_angstrom": 2.241, "share_of_its_oxygens_on_Si": 0.53, "share_of_its_oxygens_on_Hf": 0.47}, "Y": {"effective_coordination_number": 6.09, "oxygen_bond_angstrom": 2.286, "share_of_its_oxygens_on_Si": 0.31, "share_of_its_oxygens_on_Hf": 0.77}}, "Si_O_Si_bridges": 40, "oxygens_on_one_Si": 16, "O_O_bonds": 0}, "structure_from_the_learned_potentials": {"cell_angstrom": [10.5, 10.5, 29.0], "elements": "O O Si O O O O O O Si Si O Si Si Si O O O Si O O O Si O O O Si Si O O Si O O O Si O Si O O Si O O O O O Si O Si O Si Si O O Si Si Si O O O O O Si O O O O Si Si O O O O Hf O O Hf Hf O O Hf O O O Hf O O O O O O O O O Hf O O O Hf Hf O O Hf O Hf O O Hf O Hf O Hf O O O Hf O Hf Hf O O O O O Hf Hf O Hf Hf Hf Hf O O O O O O Hf O O O O Hf O O Dy Dy O Dy Y O O O O O Dy Dy O O O O O O Dy Y", "tags": "01111011100000101111101111100001011011100010001001100011011011101101010121122121111122211211222211222111122221212111122222112112111111221122222211111111111111111111", "positions_angstrom": [[4.499, 5.243, 7.983], [2.038, 2.624, 9.554], [4.373, 3.578, 11.82], [5.21, 5.651, 15.578], [3.442, 7.302, 17.08], [5.368, 9.921, 7.813], [4.889, 3.97, 10.274], [8.295, 2.498, 11.476], [9.161, 5.319, 12.84], [0.792, 3.009, 8.634], [7.914, 2.068, 6.359], [8.447, 5.785, 8.493], [2.76, 0.124, 5.619], [0.438, 2.083, 5.849], [8.046, 7.092, 9.472], [2.792, 8.955, 5.206], [0.158, 6.267, 14.813], [9.103, 8.357, 9.502], [0.144, 5.13, 13.654], [7.948, 6.59, 11.067], [9.545, 0.627, 9.839], [0.823, 3.657, 5.464], [5.282, 8.11, 9.969], [6.194, 0.744, 9.904], [8.088, 9.91, 11.464], [6.268, 0.32, 12.859], [1.947, 1.982, 11.022], [3.788, 9.513, 8.007], [1.086, 4.467, 7.915], [6.609, 2.054, 5.354], [2.963, 7.455, 6.036], [6.617, 7.766, 9.048], [4.731, 3.863, 5.729], [3.005, 2.721, 11.97], [4.126, 5.281, 9.571], [4.02, 1.155, 5.201], [4.45, 7.099, 15.787], [0.167, 9.335, 11.375], [5.776, 8.93, 11.271], [8.201, 5.135, 7.036], [9.337, 1.757, 5.606], [6.716, 5.608, 6.467], [0.417, 2.08, 11.595], [8.079, 3.522, 7.063], [2.84, 0.066, 7.238], [6.01, 0.874, 8.229], [2.678, 5.436, 10.154], [5.057, 2.26, 5.887], [9.622, 5.495, 6.266], [9.572, 2.082, 10.641], [6.493, 10.403, 11.311], [3.342, 8.028, 7.514], [1.396, 0.926, 5.159], [5.08, 5.308, 6.454], [1.591, 9.902, 11.909], [8.362, 6.729, 12.699], [7.493, 1.018, 7.55], [2.256, 0.406, 10.81], [5.595, 2.691, 12.389], [1.676, 6.366, 6.053], [4.827, 6.614, 10.36], [6.724, 5.532, 14.964], [9.908, 3.134, 9.452], [4.261, 6.503, 5.656], [3.985, 9.04, 9.564], [1.579, 0.218, 13.314], [0.707, 5.04, 6.403], [9.377, 9.648, 10.471], [0.707, 1.94, 7.431], [1.261, 5.48, 12.6], [5.08, 1.998, 7.5], [7.305, 0.699, 15.488], [9.02, 4.553, 22.302], [5.456, 9.769, 20.202], [1.997, 4.831, 20.06], [3.769, 1.966, 23.408], [7.269, 1.967, 23.41], [3.414, 2.221, 18.804], [5.518, 5.916, 23.783], [1.979, 8.686, 17.711], [2.002, 10.305, 20.123], [2.038, 7.597, 19.386], [5.94, 6.887, 18.697], [10.427, 8.071, 15.469], [0.265, 8.69, 22.026], [9.021, 3.111, 23.832], [3.768, 8.689, 22.023], [1.973, 2.473, 16.512], [9.824, 10.498, 14.934], [3.772, 5.967, 21.824], [5.652, 8.202, 15.998], [8.618, 1.464, 18.775], [7.263, 8.688, 22.025], [9.013, 9.802, 22.309], [7.266, 5.969, 21.824], [9.014, 0.667, 23.782], [1.709, 9.068, 15.647], [9.269, 3.366, 18.193], [5.516, 9.806, 22.312], [7.273, 3.439, 22.016], [2.018, 3.109, 23.826], [0.137, 0.565, 19.639], [5.216, 2.535, 16.66], [7.209, 7.77, 17.299], [9.069, 4.663, 20.11], [0.269, 5.97, 21.823], [5.521, 4.555, 22.301], [5.517, 0.67, 23.789], [0.265, 7.212, 23.412], [9.045, 9.936, 20.262], [3.767, 7.213, 23.412], [3.507, 10.217, 17.851], [9.012, 8.357, 23.837], [5.495, 4.688, 20.169], [8.81, 0.325, 16.789], [7.29, 4.115, 18.256], [7.312, 5.686, 19.684], [0.267, 1.966, 23.406], [2.016, 5.914, 23.779], [3.771, 3.438, 22.014], [2.017, 0.667, 23.779], [0.264, 0.718, 21.823], [7.348, 9.762, 17.983], [7.223, 0.257, 19.694], [7.263, 7.213, 23.413], [0.099, 3.63, 14.15], [1.947, 3.719, 18.395], [2.016, 9.801, 22.307], [3.584, 1.415, 16.731], [5.355, 3.426, 18.489], [0.249, 10.224, 17.838], [8.525, 7.024, 18.829], [7.694, 6.174, 16.065], [0.26, 4.708, 17.858], [3.774, 0.718, 21.825], [2.016, 8.356, 23.835], [3.911, 0.496, 19.743], [0.469, 2.468, 19.168], [7.264, 0.719, 21.826], [0.269, 3.439, 22.012], [5.514, 8.36, 23.841], [2.02, 4.553, 22.301], [9.017, 5.916, 23.781], [5.519, 3.113, 23.827], [0.146, 6.372, 19.392], [3.001, 6.457, 12.156], [0.355, 7.551, 17.32], [7.162, 4.174, 12.152], [5.908, 2.012, 14.514], [2.589, 8.672, 12.198], [3.707, 7.369, 14.366], [4.462, 4.929, 12.655], [5.76, 1.69, 19.458], [3.765, 4.627, 18.034], [3.26, 9.463, 14.172], [7.978, 9.795, 13.963], [4.007, 0.877, 14.897], [9.534, 2.251, 16.534], [6.942, 6.376, 13.472], [9.083, 7.989, 13.327], [6.969, 4.014, 14.412], [8.582, 8.738, 16.038], [0.616, 1.788, 14.836], [3.838, 6.33, 19.426]]}, "structure_after_r2SCAN": {"cell_angstrom": [10.5, 10.5, 29.0], "elements": "O O Si O O O O O O Si Si O Si Si Si O O O Si O O O Si O O O Si Si O O Si O O O Si O Si O O Si O O O O O Si O Si O Si Si O O Si Si Si O O O O O Si O O O O Si Si O O O O Hf O O Hf Hf O O Hf O O O Hf O O O O O O O O O Hf O O O Hf Hf O O Hf O Hf O O Hf O Hf O Hf O O O Hf O Hf Hf O O O O O Hf Hf O Hf Hf Hf Hf O O O O O O Hf O O O O Hf O O Dy Dy O Dy Y O O O O O Dy Dy O O O O O O Dy Y", "tags": "01111011100000101111101111100001011011100010001001100011011011101101010121122121111122211211222211222111122221212111122222112112111111221122222211111111111111111111", "positions_angstrom": [[4.499, 5.243, 7.983], [2.018, 2.521, 9.53], [4.304, 3.391, 11.75], [5.116, 5.32, 15.428], [3.319, 6.924, 16.948], [5.368, 9.921, 7.813], [4.906, 3.871, 10.238], [8.228, 2.334, 11.358], [9.07, 5.06, 12.666], [0.792, 3.009, 8.634], [7.914, 2.068, 6.359], [8.447, 5.785, 8.493], [2.76, 0.124, 5.619], [0.438, 2.083, 5.849], [7.96, 7.052, 9.433], [2.792, 8.955, 5.206], [0.044, 5.934, 14.676], [8.991, 8.317, 9.38], [0.019, 4.793, 13.526], [7.865, 6.505, 10.994], [9.518, 0.532, 9.727], [0.823, 3.657, 5.464], [5.209, 8.028, 9.961], [6.188, 0.701, 9.889], [8.09, 9.801, 11.403], [6.285, 0.18, 12.809], [1.888, 1.808, 10.962], [3.788, 9.513, 8.007], [1.086, 4.467, 7.915], [6.609, 2.054, 5.354], [2.963, 7.455, 6.036], [6.504, 7.653, 9.0], [4.731, 3.863, 5.729], [2.95, 2.526, 11.916], [4.118, 5.186, 9.562], [4.02, 1.155, 5.201], [4.331, 6.749, 15.662], [0.14, 9.147, 11.205], [5.782, 8.84, 11.229], [8.201, 5.135, 7.036], [9.337, 1.757, 5.606], [6.716, 5.608, 6.467], [0.362, 1.896, 11.533], [8.079, 3.522, 7.063], [2.84, 0.066, 7.238], [6.01, 0.874, 8.229], [2.654, 5.226, 10.112], [5.057, 2.26, 5.887], [9.622, 5.495, 6.266], [9.538, 1.966, 10.56], [6.504, 10.315, 11.259], [3.342, 8.028, 7.514], [1.396, 0.926, 5.159], [5.08, 5.308, 6.454], [1.552, 9.689, 11.779], [8.309, 6.49, 12.599], [7.493, 1.018, 7.55], [2.207, 0.24, 10.719], [5.51, 2.472, 12.28], [1.676, 6.366, 6.053], [4.726, 6.544, 10.37], [6.638, 5.242, 14.83], [9.901, 3.087, 9.44], [4.261, 6.503, 5.656], [3.964, 9.02, 9.558], [1.492, -0.051, 13.21], [0.707, 5.04, 6.403], [9.34, 9.561, 10.369], [0.707, 1.94, 7.431], [1.181, 5.09, 12.501], [5.08, 1.998, 7.5], [7.183, 0.371, 15.416], [8.875, 4.077, 22.131], [5.312, 9.334, 20.032], [1.855, 4.385, 19.898], [3.623, 1.49, 23.237], [7.123, 1.491, 23.239], [3.289, 1.809, 18.636], [5.372, 5.44, 23.612], [1.84, 8.287, 17.597], [1.862, 9.85, 19.931], [1.901, 7.166, 19.249], [5.802, 6.455, 18.55], [10.286, 7.732, 15.344], [0.119, 8.214, 21.855], [8.876, 2.635, 23.661], [3.623, 8.213, 21.852], [1.857, 2.067, 16.339], [9.676, 10.119, 14.805], [3.627, 5.491, 21.653], [5.539, 7.846, 15.867], [8.493, 1.053, 18.65], [7.117, 8.212, 21.854], [8.868, 9.326, 22.138], [7.121, 5.493, 21.653], [8.868, 0.191, 23.611], [1.572, 8.717, 15.523], [9.137, 2.954, 18.067], [5.371, 9.33, 22.141], [7.128, 2.963, 21.845], [1.872, 2.633, 23.654], [-0.006, 0.143, 19.493], [5.075, 2.182, 16.508], [7.079, 7.388, 17.198], [8.928, 4.211, 19.946], [0.123, 5.494, 21.652], [5.376, 4.079, 22.13], [5.372, 0.194, 23.618], [0.12, 6.736, 23.241], [8.901, 9.498, 20.096], [3.622, 6.737, 23.241], [3.382, 9.821, 17.673], [8.867, 7.881, 23.666], [5.353, 4.256, 20.012], [8.692, -0.064, 16.681], [7.146, 3.686, 18.099], [7.174, 5.249, 19.519], [0.121, 1.49, 23.235], [1.871, 5.438, 23.608], [3.625, 2.962, 21.843], [1.871, 0.191, 23.608], [0.119, 0.242, 21.652], [7.215, 9.36, 17.848], [7.079, -0.155, 19.546], [7.118, 6.737, 23.242], [-0.099, 3.308, 14.047], [1.808, 3.3, 18.217], [1.871, 9.325, 22.136], [3.475, 1.023, 16.562], [5.204, 3.013, 18.346], [0.118, 9.819, 17.692], [8.39, 6.6, 18.696], [7.607, 5.824, 15.956], [0.119, 4.294, 17.705], [3.629, 0.242, 21.654], [1.871, 7.88, 23.664], [3.776, 0.07, 19.568], [0.35, 2.039, 19.008], [7.119, 0.243, 21.655], [0.123, 2.963, 21.841], [5.368, 7.884, 23.67], [1.875, 4.077, 22.13], [8.872, 5.44, 23.61], [5.374, 2.637, 23.656], [0.019, 5.934, 19.238], [2.867, 6.204, 12.125], [0.223, 7.163, 17.189], [7.048, 3.972, 12.005], [5.845, 1.744, 14.413], [2.527, 8.436, 12.061], [3.568, 7.035, 14.254], [4.391, 4.729, 12.598], [5.615, 1.264, 19.302], [3.621, 4.223, 17.874], [3.116, 9.142, 14.087], [7.796, 9.427, 13.912], [3.981, 0.499, 14.757], [9.424, 1.856, 16.404], [6.888, 6.151, 13.382], [9.061, 7.724, 13.241], [6.901, 3.75, 14.24], [8.441, 8.376, 15.927], [0.446, 1.45, 14.709], [3.694, 5.895, 19.291]]}, "notes_on_the_results": {"known_limit": "Where our DFT code holds a lanthanide's 4f shell in the core, it uses pslibrary's PAW files with an added f projector. That projector was set by agreement with VASP, so a repeat in VASP isn't wholly independent. "}, "run_times": ["melt and quench of 2 cells with the learned potential PET-MAD, 64 runs (164 atoms): 2,912 to 4,964 s each on 4 vCPUs (AMD EPYC, Intel Xeon).", "r²SCAN relaxation in our DFT code, 128 runs (164 atoms): 131 to 1,145 s each on 16 vCPUs (AMD EPYC, Intel Xeon).", "HSE06 single point in our DFT code, 4 runs (164 atoms): 548 to 1,209 s each on 16 vCPUs (AMD EPYC, Intel Xeon)."]}